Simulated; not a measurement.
{"formula": "K2Sn(NH2)6", "space_group": "R-3", "property": "electronic permittivity and Born charges", "method": {"name": "HSE06 perturbation theory, with the ions held, on the structure from r²SCAN", "program": "dft", "known_error": "In our tests of HSE06 on 19 crystals without moments, the electronic permittivity was typically 2% from the measured one, and at worst 35% too low, but no tested crystal was molecular or hydrogen-bonded."}, "notes": ["The indices and the reflectance, at normal incidence, hold well below the gap and above the vibrations, and the polarisability is by Clausius and Mossotti's relation. A single permittivity is a mean over directions, and the single index and the reflectance follow from the mean electronic permittivity. The principal indices are listed lowest first, and the birefringence is their spread.", "Tensors have x along a and y in the plane of a and b, and a Born tensor is that of the atom at its site's listed position, with a row for each direction of the field. An element's sites are numbered in the structure's order.", "The structure's stability wasn't tested in HSE06.", "The values leave out spin–orbit coupling.", "The remaining notes are on the crystal's structure and ground state.", "The gap in r²SCAN is typically 20 to 30% too narrow, by our tests."], "values": {"electronic_permittivity": 2.51, "refractive_index": 1.58, "principal_refractive_indices": [1.576, 1.576, 1.602], "birefringence": 0.025, "reflectance_below_the_gap": 0.051, "electronic_polarisability_Å3_per_formula_unit": 18.5, "electronic_permittivity_tensor": [[2.48, 0, 0], [0, 2.48, 0], [0, 0, 2.57]], "born_charges_e": [{"site": "K", "mean": 1.14, "tensor": [[1.0, 0.02, 0], [-0.02, 1.0, 0], [0, 0, 1.42]]}, {"site": "Sn", "mean": 3.47, "tensor": [[3.67, -0.03, 0], [0.03, 3.67, 0], [0, 0, 3.08]]}, {"site": "N", "mean": -1.19, "tensor": [[-1.08, 0.22, 0.25], [0.2, -1.16, -0.27], [0.25, -0.25, -1.34]]}, {"site": "H1", "mean": 0.11, "tensor": [[0.18, -0.04, -0.02], [-0.06, 0.03, -0.15], [-0.03, -0.13, 0.12]]}, {"site": "H2", "mean": 0.12, "tensor": [[-0.07, 0, 0.05], [0.04, 0.21, -0.01], [0.06, -0.01, 0.23]]}]}, "structure": {"cell": {"a": 6.317, "c": 20.026}, "sites": [["K", "6c", 0, 0, 0.178], ["Sn", "3a", 0, 0, 0], ["N", "18f", 0.003, 0.2795, 0.0657], ["H", "18f", 0.0421, 0.7636, 0.2957], ["H", "18f", 0.0692, 0.5534, 0.2584]], "relaxed_in": "r²SCAN", "starting_structure": "a calculated one from the Materials Project"}, "ground_state": {"method": "r²SCAN", "program": "dft", "energy_above_hull_meV_per_atom": 0, "magnetic_order": "none"}, "run_times": {"this_property": ["HSE06 single point (21 atoms, 25 k-points): 8 s on 16 vCPUs (AMD EPYC).", "HSE06 DFPT permittivity and Born charges with their ground state (21 atoms, 25 k-points, further k-points of its own for the field's response): 25 s on 16 vCPUs (AMD EPYC).", "Together these used 8.8 vCPU-minutes."]}}